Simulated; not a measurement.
{"formula": "V(PO4)Cl", "space_group": "C2/c", "property": "orbital make-up of the electronic states", "method": {"name": "r²SCAN+U (U = 1 eV on V), with Löwdin's projections of the states", "program": "our DFT code", "known_error": "In our tests on eleven compounds of Cr to Ni, VASP's U, which acts on other orbitals than our DFT code's, gave the d states 1 to 9 points more of the valence edge, in one made the lowest empty state another band's, and moved the d states' centre up by up to 0.4 eV and the anion's p down by up to 0.6 in the five where those were compared, while another choice of orbitals often changes a share by 10 to 60% of itself."}, "notes": ["Our DFT code projects the states on free atoms' orbitals, made orthogonal by Löwdin's method, and our own script averages over energy, so counts and shares are approximate.", "A shell's centre is the mean energy of the middle 80% of its filled states, over all its element's atoms, and its marks are the means around their 10% and 90% points. Its count includes its share of the bonds, so a formally empty shell has one too.", "What a shell has below the lowest energy that is counted, as in the 2s bands of N, O and F, is left out, so its count can be short.", "Energies are from the valence-band top, and states are counted down to −12 eV. A shell may have gaps between its marks, so its centre is a mean and needn't be a level. Weight in a distant band can pull a mark far out, and the centre too.", "The U lowers the filled states of the shell that it acts on and raises the empty ones, so these figures depend on its size.", "The shares of the highest filled and the lowest empty state are means over any states that are degenerate with them. Those within 0.3 eV can differ, since a flatter band nearby can outweigh that state.", "The rest of the states lies in shells that aren't named, such as most elements' outer s, or in no orbital, as between the atoms. Most metals' empty p shells aren't projected on, so their neighbours' counts and shares take in part of that weight.", "The remaining notes are on the crystal's structure and ground state.", "r²SCAN+U can choose the wrong magnetic order, or give one to a crystal that really has none.", "A U can give moments to a compound with one d electron that really has none, as it does the metal SrVO₃, and VO₂, whose ions really pair."], "caution": "The crystal's structure or ground state is in some doubt; see the notes after the results.", "structure": {"cell": {"a": 7.331, "b": 7.47, "c": 7.607, "beta": 112.71}, "sites": [["V", "4c", 0.25, 0.25, 0], ["P", "4e", 0, 0.0864, 0.25], ["O", "8f", 0.0614, 0.2008, 0.1183], ["O", "8f", 0.1719, 0.0412, 0.8672], ["Cl", "4e", 0, 0.5924, 0.25]], "relaxed_in": "r²SCAN+U (U = 1 eV on V)", "starting_structure": "a calculated one, made by putting other elements into a structure from the Materials Project or the Crystallography Open Database and relaxing it with the learned potential PET-OMat"}, "values": {"filled_shells": {"V 3d": {"electrons_per_atom": 3.0, "centre_eV": -3.18, "lower_mark_eV": -7.2, "upper_mark_eV": -0.1}, "P 3p": {"electrons_per_atom": 1.0, "centre_eV": -5.94, "lower_mark_eV": -7.3, "upper_mark_eV": -2.7}, "O 2p": {"electrons_per_atom": 5.0, "centre_eV": -3.72, "lower_mark_eV": -7.3, "upper_mark_eV": -1.2}, "Cl 3p": {"electrons_per_atom": 5.4, "centre_eV": -2.16, "lower_mark_eV": -4.2, "upper_mark_eV": -0.9}}, "shares_within_0.3_eV_of_the_valence_band_top_percent": {"V 3d": 54, "Cl 3p": 23, "O 2p": 20, "P 3p": 1, "the rest": 2}, "shares_within_0.3_eV_of_the_conduction_band_bottom_percent": {"V 3d": 77, "O 2p": 16, "Cl 3p": 3, "P 3p": 1, "the rest": 2}, "shares_of_the_highest_filled_state_percent": {"V 3d": 49, "O 2p": 26, "Cl 3p": 23, "the rest": 2}, "shares_of_the_lowest_empty_state_percent": {"V 3d": 81, "O 2p": 12, "P 3p": 2, "Cl 3p": 1, "the rest": 3}}, "ground_state": {"method": "r²SCAN+U", "program": "our DFT code", "energy_above_hull_meV_per_atom": 33, "magnetic_order": "antiferromagnetic"}, "notes_on_the_results": {"notes": ["The remaining notes are on the crystal's structure and ground state.", "The electrons with a U may settle in several states, and this is the lowest that a search found in this cell."]}, "run_times": {"this_property": ["Our DFT code, r²SCAN+U single point with density of states (28 atoms, 4×4×4 k-mesh, 8×8×8 k-mesh for the density of states, spin-polarised): 1.9 min on 16 vCPUs (Intel Xeon)."]}}